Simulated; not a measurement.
{"formula": "Na3AlTe3", "space_group": "P2_1/c", "property": "Bader charges", "method": {"name": "r²SCAN+rVV10, with Bader's analysis of the density", "program": "our DFT code", "known_error": "In our tests on over 100 crystals, our DFT code's and VASP's mean charges of an element differed by 0.01 e in the median, and by about 0.3 e at most, in perchlorates, where our DFT code's match a calculation with all the electrons."}, "notes": ["A Bader charge is not an oxidation state: in a salt it's usually smaller, and in an alloy it also counts how the atoms share the space.", "Our own script averages the atoms' charges, and gives any maximum of the density on a bond between two like atoms of a non-metal or metalloid to those atoms.", "The values leave out spin–orbit coupling.", "The remaining notes are on the crystal's structure and ground state.", "The gap in r²SCAN+rVV10 is typically 20 to 30% too narrow, by our tests."], "values": {"mean_charges_e": {"Na": 0.85, "Al": 2.0, "Te": -1.52}, "mean_basin_volumes_Å3": {"Na": 10.7, "Al": 7.8, "Te": 58.0}}, "structure": {"cell": {"a": 7.985, "b": 7.659, "c": 16.028, "beta": 119.23}, "sites": [["Na", "4e", 0.0533, 0.0184, 0.276], ["Na", "4e", 0.28, 0.5017, 0.6049], ["Na", "4e", 0.3192, 0.0035, 0.5971], ["Al", "4e", 0.3335, 0.6398, 0.4169], ["Te", "4e", 0.0386, 0.7426, 0.9237], ["Te", "4e", 0.3449, 0.2101, 0.9258], ["Te", "4e", 0.3432, 0.7386, 0.266]], "relaxed_in": "r²SCAN+rVV10", "starting_structure": "a measured one from the Crystallography Open Database"}, "ground_state": {"method": "r²SCAN+rVV10", "program": "our DFT code", "energy_above_hull_meV_per_atom": 0, "magnetic_order": "none"}, "run_times": {"this_property": ["Our DFT code, r²SCAN+rVV10 single point with Bader charges (28 atoms, 48 k-points): 22 s on 16 vCPUs (AMD EPYC)."]}}